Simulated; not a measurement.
{"fragment": "CH3C(CH3)O", "formula": "C3H6O", "face": "Rh(111)", "about": "Part of a network of reactions for the thermal atomic layer deposition of Rh on itself. The slab was cut from the crystal at rev-vdW-DF2's lattice (a = 3.811 Å), and is 6.6 Å thick, with its lowest 50% of atoms held. In rev-vdW-DF2's tests of this slab with Cl, CO and an adatom, a finer k-mesh than the energies' moved an energy of adsorption by up to 0.01 eV (0.6%), a wider cell (where the site was the same) by 0.04 eV (2.1%), and more held layers by 0.06 eV (3.0%), where the percentages are of those energies' mean size. The clean slab has no moment in rev-vdW-DF2, but r²SCAN+rVV10 has a magnetic state that is 3 meV an atom lower, which isn't used.", "method": "Plane-wave PAW DFT. rev-vdW-DF2 made the structures and vibrations, from starts that learned potentials proposed, and r²SCAN+rVV10, optB88-vdW and RPBE are single points on those structures. optB88-vdW is close kin to rev-vdW-DF2, so their agreement shows little, and RPBE has no dispersion, so it binds large fragments too weakly. A star marks what is adsorbed. Each fragment is alone in its cell on a clean face, where a film that grows is crowded and rough. Energies are electronic, with no zero-point energy unless they say so. The slab is Rh64, with its lowest 32 atoms held, in a cell of 1.01 nm² by 25 Å, with a dipole correction. Its k-mesh is 2×2 shifted for structures and 3×3 shifted for energies, which are extrapolated from a Gaussian smearing of 0.2 eV. Each energy had a search for lower electronic states. rev-vdW-DF2's also tested for a magnet, and the other methods have spin only where it found one. Free molecules and solids were relaxed in rev-vdW-DF2 too, in cells and meshes of their own, and each method has one cutoff for them and the slab. Atoms count as bonded within 1.22 times the sum of their covalent radii plus 0.1 Å, and hollows of different stacking aren't told apart. Wavenumbers are with the slab held still, so by the reduced mass the stretch of a bond to one of its atoms is too low, by up to about half where that atom is much the lighter.", "search": "The learned potential PET-MAD relaxed 112 starts, which were made by docking it at random sites. It then tried 64 changes to the lowest. Another learned potential relaxed 144 more starts. DFT relaxed 5 of the proposed structures.", "known_errors": ["Against 9 binding energies of H, O and small molecules on Ru, Rh and Ir, derived from measurements, the mean absolute error was 0.33 eV (29% of the mean size) in rev-vdW-DF2, 0.49 (43%) in r²SCAN+rVV10, 0.33 (29%) in optB88-vdW and 0.29 (25%) in RPBE. In rev-vdW-DF2, all of them were too strong. RPBE's error is mostly that of NH₃ and two alkanes, which it binds too weakly or not at all. In rev-vdW-DF2, 7 differences between them of over 0.2 eV (0.61 on average) were 25% off, and 100% had the right sign. So rev-vdW-DF2 missed our pass mark (0.2 eV and 25%, with differences under 50% off and 85% right in sign). Trends between faces are barely tested. No measured case had a halogen, a precursor or a large ligand, or was on Mo or a compound.", "A random 75 early fragments were searched again, about three times as hard and from another seed. In rev-vdW-DF2 that found a state over 0.1 eV lower (3% of a mean formation energy) in 6 of them, by at most 0.8 eV. The larger ones among them had had about 50 to 65 starts on PET-MAD, where later ones have 112."], "adsorption_energy_eV": {"reaction": "CH3C(CH3)O(g) → CH3C(CH3)O*", "rev-vdW-DF2": -0.91, "r²SCAN+rVV10": -1.21, "optB88-vdW": -0.93, "RPBE": 0.37, "range": "1.58 eV, 185% of their mean size (0.30 eV without RPBE)", "signs": "differ, but only by RPBE's"}, "formation_energy_eV": {"reaction": "3 CH4(g) + H2O(g) → CH3C(CH3)O* + 4 H2(g)", "rev-vdW-DF2": 1.95, "r²SCAN+rVV10": 2.02, "optB88-vdW": 1.88, "RPBE": 3.55, "range": "1.67 eV, 71% of their mean size (0.14 eV without RPBE)", "signs": "agree"}, "desorption": {"about": "Whole, by detailed balance with an ideal gas, assuming that every collision sticks with no barrier, on 15 sites a nm². It may react sooner. The adsorbate's atoms vibrate harmonically on a rigid slab, with imaginary modes and those under 50 cm⁻¹ raised to that, which understates the entropy of what is loosely bound.", "°C": [200, 300, 400], "rev-vdW-DF2_zero_point_change_on_adsorbing_eV": 0.01, "free_energy_of_adsorption_at_10_Pa_eV": {"rev-vdW-DF2": [0.48, 0.76, 1.05], "r²SCAN+rVV10": [0.18, 0.47, 0.75], "optB88-vdW": [0.46, 0.75, 1.03]}, "log10_rate_constant_per_s": {"rev-vdW-DF2": [9.1, 10.7, 11.8], "r²SCAN+rVV10": [5.9, 8.1, 9.6], "optB88-vdW": [8.9, 10.6, 11.7], "range": [3.2, 2.6, 2.2]}, "unbound_at_this_structure_or_too_weakly_bound_for_a_rate_in": ["RPBE"]}, "in_rev-vdW-DF2": {"bonded": "C to 1 Rh; O to 2 Rh", "bonds_to_the_slab_Å": {"C5–Rh(s)": [2.11], "O10–Rh(s)": [2.15, 2.15]}, "own_bonds_Å": {"C1–C5": 1.52, "C5–C6": 1.52, "C5–O10": 1.4}, "bader_charge_e": -0.39, "bader_charges_e": {"C1": 0.01, "C5": 0.43, "C6": 0.01, "O10": -0.93}, "work_function_eV": {"clean": 5.43, "with_it": 4.86}, "d_band_centre_of_the_bonded_atoms_when_clean_eV": -1.77, "largest_move_of_a_slab_atom_Å": 0.1, "wavenumbers_cm-1": "83 118 138 216 219 220 250 325 397 487 528 755 890 913 940 1025 1135 1146 1326 1339 1379 1399 1399 1416 2843 2850 2916 2921 3018 3023", "poses_and_their_eV_above_it_on_the_structures_mesh": [["C to 1 Rh; O to 2 Rh", 0.0], ["C to 1 Rh; O to 2 Rh", 0.06], ["O to 1 Rh", 0.16]], "structure_Å": "C1 0.00 0.00 2.83; H2 0.02 -1.08 3.02; H3 0.92 0.29 2.29; H4 0.02 0.53 3.80; C5 -1.25 0.39 2.07; C6 -2.52 0.01 2.82; H7 -2.54 -1.07 3.02; H8 -2.54 0.56 3.79; H9 -3.43 0.30 2.27; O10 -1.25 1.75 1.71; Rh(s) -1.25 -0.35 0.10; Rh(s) -2.59 2.06 0.06; Rh(s) 0.09 2.06 0.06"}, "run_times": ["a search for a fragment's poses with the learned potential PET-MAD (74 atoms): 364 s on 16 vCPUs (AMD EPYC).", "relaxations with a learned potential, and not DFT (74 atoms): 16 s on one shared H100.", "rev-vdW-DF2 relaxation of a slab, 6 runs (64 to 74 atoms): 27 to 265 s each on 16 vCPUs (AMD EPYC, Intel Xeon).", "rev-vdW-DF2 single point on a slab, with a search for lower electronic states, 3 runs (64 to 74 atoms): 18 to 320 s each on 16 vCPUs (AMD EPYC).", "r²SCAN+rVV10 single point on a slab, with a search for lower electronic states, 2 runs (64 to 74 atoms): 101 to 191 s each on 16 vCPUs (AMD EPYC).", "optB88-vdW single point on a slab, with a search for lower electronic states, 2 runs (64 to 74 atoms): 40 to 78 s each on 16 vCPUs (AMD EPYC).", "RPBE single point on a slab, with a search for lower electronic states, 2 runs (64 to 74 atoms): 29 to 54 s each on 16 vCPUs (AMD EPYC).", "rev-vdW-DF2 force constants of an adsorbate by finite differences in the DFT code, 2 runs (74 atoms): 474 to 730 s each on 16 vCPUs (AMD EPYC)."]}